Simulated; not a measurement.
{"formula": "Ag2WO4", "space_group": "Pnnm", "property": "relaxed structure and ground state", "method": {"name": "r²SCANh", "program": "dft", "in_general": "The crystal is relaxed with density functional theory in a plane-wave PAW code, using r²SCANh, a hybrid of r²SCAN with a tenth of exact exchange, with spin. DFT starts from a learned potential's guess (PET-MAD or PET-OMat) where that lies near the starting structure, and from the starting structure too where the guess goes far. A few collinear magnetic orders are tried wherever a moment survives, and the relaxation keeps the starting symmetry unless such an order lowers it. All this is at 0 K, for perfectly ordered crystals, without zero-point energy, spin–orbit coupling, a Hubbard U or long-range dispersion forces. Here r²SCAN relaxes each crystal first and searches its magnetic orders. r²SCANh then relaxes it again on a coarser k-mesh, and its energy is corrected to the usual mesh by the change that r²SCAN shows between the two. That leaves an error of about 2 meV per atom in an insulator, and up to 20 in a metal. Where both functionals give a crystal no moments and a gap of over 0.15 eV, and r²SCAN shows that the coarser mesh displaces its structure, that is corrected in the same way."}, "values": {"volume_Å3_per_atom": 13.71, "density_g_per_cm3": 8.02, "formation_energy_eV_per_atom": -1.398, "band_gap_eV": 3.0, "least_direct_gap_eV": 3.06, "magnetic_order": "none"}, "structure": {"cell": {"a": 6.07, "b": 10.282, "c": 12.299}, "sites": [["Ag", "2a", 0, 0, 0], ["Ag", "2c", 0, 0.5, 0], ["Ag", "4e", 0, 0, 0.2952], ["Ag", "8h", 0.0074, 0.2448, 0.1602], ["W", "4f", 0, 0.5, 0.3574], ["W", "4g", 0.4927, 0.7318, 0], ["O", "4g", 0.2824, 0.3796, 0], ["O", "4g", 0.3404, 0.915, 0], ["O", "8h", 0.173, 0.6481, 0.3914], ["O", "8h", 0.1739, 0.1779, 0.3887], ["O", "8h", 0.1866, 0.4218, 0.2678]], "relaxed_in": "r²SCANh", "starting_structure": "a calculated one from the Materials Project", "before_relaxation": {"space_group": "Pnn2", "cell": {"a": 5.95, "b": 11.164, "c": 12.305}, "sites": [["Ag", "2a", 0, 0, 0], ["Ag", "2a", 0, 0, 0.3267], ["Ag", "2a", 0, 0, 0.6621], ["Ag", "2b", 0, 0.5, 0.3111], ["Ag", "4c", 0.0132, 0.2458, 0.1433], ["Ag", "4c", 0.0204, 0.2378, 0.4981], ["W", "2b", 0, 0.5, 0.6748], ["W", "2b", 0, 0.5, 0.964], ["W", "4c", 0.0359, 0.2494, 0.8216], ["O", "4c", 0.1276, 0.8109, 0.9366], ["O", "4c", 0.1354, 0.8114, 0.7086], ["O", "4c", 0.1497, 0.5872, 0.8205], ["O", "4c", 0.1858, 0.5795, 0.5821], ["O", "4c", 0.1921, 0.5751, 0.0567], ["O", "4c", 0.1985, 0.3666, 0.709], ["O", "4c", 0.2005, 0.3657, 0.9319], ["O", "4c", 0.2111, 0.6539, 0.3179]]}}, "notes_on_the_results": {"notes": ["Relaxed Ag₂WO₄: space group Pnnm, 56 atoms in the primitive cell, 13.71 Å³ per atom, 8.02 g/cm³", "The crystal began in space group Pnn2 with 56 atoms in the primitive cell, and ended within 0.03 Å of this higher symmetry.", "Neighbours: Ag1 has 6 O (2 at 2.24 and 4 at 2.84 Å, the nearest two 180° apart) and 4 Ag at 3.20 Å. Ag2 has 2 O at 2.11 Å (180° apart) [4 more O at 3.02 Å]. Ag3 has 4 O (2 at 2.21 and 2 at 2.40 Å) and 2 Ag at 3.02 Å [AgO₄, with angles of 94, 106, 123 and 139°]. Ag4 has 6 O at 2.26 to 3.06 Å and 3 Ag (1 at 3.02, 1 at 3.20 and 1 at 3.28 Å) [2 more O at 3.24 to 3.32 Å]. W1 has 6 O (2 at 1.77, 2 at 1.90 and 2 at 2.19 Å) [WO₆ octahedron, uneven bonds, angles 73 to 103°]. W2 has 6 O (3 at 1.78 to 1.79 and 3 at 2.10 to 2.12 Å) [WO₆ octahedron, uneven bonds, angles 73 to 104°]. O1 has 1 W at 1.78 Å and 3 Ag (1 at 2.11 and 2 at 2.93 Å). O2 has 3 W (1 at 2.10 and 2 at 2.19 Å) and 1 Ag at 2.24 Å. O3 has 2 W at 1.90 and 2.12 Å and 2 Ag at 2.27 and 2.84 Å. O4 has 1 W at 1.79 Å and 2 Ag at 2.26 and 2.40 Å. O5 has 1 W at 1.77 Å and 3 Ag (1 at 2.21, 1 at 2.50 and 1 at 2.74 Å). The shortest W–W distance is 3.27 Å and Ag–W 3.47 Å.", "DFT ends in this structure both from the starting structure and from a learned potential's guess. Those two relaxations were in r²SCAN, from whose result r²SCANh went on.", "Formation energy: −1.398 eV per atom, from fcc Ag (space group Fm-3m), bcc W (space group Im-3m) and O₂ molecules.", "Magnetism: no moments.", "r²SCAN had relaxed the crystal to 13.54 Å³ per atom.", "The first relaxation, in r²SCAN, raised the starting structure's symmetry, so r²SCANh began with the higher symmetry.", "Band gap (r²SCANh): 3.00 eV, indirect, from a point near k = (0.36, 0, 0) to a point near k = (0, 0.4, 0). The least direct gap is 3.06 eV, at the zone-boundary point k = (0, 0.5, 0). On this structure r²SCAN's gap is 2.17 eV, and its least direct gap is 2.23 eV. Here k is in the reciprocal axes of the conventional cell."]}, "run_times": {"this_calculation": ["The learned potential PET-MAD, first guess at the structure, which DFT may not use (56 atoms): 23 s on 4 vCPUs (Intel Xeon).", "r²SCAN single point, 3 runs (56 atoms): from 23 s (12 k-points, spin-polarised) to 48 s (48 k-points) on 16 vCPUs, summing to 1.8 min.", "r²SCAN single point (56 atoms, 12 k-points): 55 s on 4 vCPUs (Intel Xeon).", "r²SCAN relaxation, 4 runs (56 atoms): from 31 s (8 k-points, 2 steps) to 92 s (12 k-points, 9 steps) on 16 vCPUs, summing to 3.7 min.", "r²SCANh relaxation (56 atoms, 12 k-points, 7 steps): 3.9 min on 32 vCPUs (Intel Xeon).", "r²SCAN single point with band energies, 3 runs (56 atoms, 16 k-points): from 27 s (bands at 6 k-points) to 41 s (bands at 41 k-points) on 16 vCPUs, summing to 99 s.", "r²SCANh single point with band energies (56 atoms, 8 k-points, bands at 3 k-points): 56 s on 32 vCPUs (AMD EPYC).", "Together these used 4.5 vCPU-hours."]}}